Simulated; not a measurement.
{"formula": "CsNa2BN2", "space_group": "I4/mmm", "property": "relaxed structure and formation energy", "method": {"name": "r²SCAN", "program": "dft", "known_error": "On compounds other than oxides and halides in our tests, it missed measured formation enthalpies by 0.06 eV per atom and volumes by 1.6% on average. Its competing phases and elements may have used any of our builds. Put on one zero, their energies agreed within 0.13 meV per atom in nine of ten, but about one magnetic run in fifty ended in another state."}, "notes": ["A learned potential took the relaxation's first steps, and DFT finished it. No distortion of lower symmetry was looked for, except any that an order of spins or orbitals brings, so the crystal may be unstable against one.", "The hull is built from a list of measured and predicted phases of these elements, in the same method. Most of those were relaxed by a learned potential and then loosely by DFT, which in a few left the potential's cell as it was.", "The formation energy is relative to bcc Cs, bcc Na, α-rhombohedral B and N₂ molecules.", "Our list of phases has no other structure of this formula, so none was compared.", "The gap in r²SCAN is typically 20 to 30% too narrow, by our tests."], "values": {"formation_energy_eV_per_atom": -0.64, "energy_above_hull_meV_per_atom": 0, "cohesive_energy_eV_per_atom": 3.74, "band_gap_eV": 3.03, "gap_is_direct": false, "least_direct_gap_eV": 3.06, "density_g_per_cm3": 3.63, "volume_Å3_per_atom": 16.6, "magnetic_order": "none", "dimensions_of_bonding": 3, "is_polar": false, "nearest_neighbours_Å": {"B–N": 1.35, "Na–N": 2.51, "Cs–B": 3.18}, "neighbours": {"Cs": "4 B at 3.18 Å, 8 Na at 3.33 Å and 10 N (8 at 3.46 and 2 at 3.57 Å)", "Na": "4 N at 2.51 Å, 4 Na at 3.18 Å, 4 Cs at 3.33 Å and 4 B at 3.33 Å", "B": "2 N at 1.35 Å (180° apart) and 4 Cs at 3.18 Å", "N": "1 B at 1.35 Å, 4 Na at 2.51 Å and 5 Cs (4 at 3.46 and 1 at 3.57 Å)"}, "lowest_mixture_of_other_formulas": [{"formula": "Na3BN2", "space_group": "P2_1/c", "share_of_atoms": 0.667, "formation_energy_eV_per_atom": -0.646, "structure_is_from": "the Materials Project"}, {"formula": "Cs", "share_of_atoms": 0.139}, {"formula": "BN", "space_group": "P6_3/mmc", "share_of_atoms": 0.111, "formation_energy_eV_per_atom": -1.379, "structure_is_from": "the Materials Project"}, {"formula": "CsN2", "space_group": "Immm", "share_of_atoms": 0.083, "formation_energy_eV_per_atom": -0.231, "structure_is_from": "our own calculations"}], "energy_above_that_mixture_meV_per_atom": -37}, "structure": {"cell": {"a": 4.502, "c": 9.83}, "sites": [["Cs", "2a", 0, 0, 0], ["Na", "4d", 0, 0.5, 0.25], ["B", "2b", 0, 0, 0.5], ["N", "4e", 0, 0, 0.3629]], "relaxed_in": "r²SCAN", "before_relaxation": {"source": "a calculated one, made by putting other elements into a structure from the Materials Project or the Crystallography Open Database and relaxing it with the learned potential PET-OMat", "space_group": "I4/mmm", "cell": {"a": 4.548, "c": 9.943}, "sites": [["Cs", "2a", 0, 0, 0], ["Na", "4d", 0, 0.5, 0.25], ["B", "2b", 0, 0, 0.5], ["N", "4e", 0, 0, 0.3635]]}}, "notes_on_the_results": {"notes": ["Through its 4 N, Na shares edges with 4 Na, and corners with 4 Na (Na–N–Na 127°). That count leaves out Cs and B.", "The relaxed crystal is itself among the listed phases, one from Alexandria.", "No moments survive from a start with parallel spins.", "The band gap is indirect, from the zone-boundary point k = (0, 0, 1) to Γ. The least direct gap lies at the zone-boundary point k = (0, 0, 1). Here k is in the reciprocal axes of the conventional cell."]}, "run_times": {"relaxation_and_ground_state": ["r²SCAN single point, 2 runs (6 atoms): 7 s (5×5×5 k-mesh, spin-polarised) and 7 s (400 k-points) on 4 vCPUs (Intel Xeon).", "r²SCAN relaxation (6 atoms, 5×5×5 k-mesh, 6 steps): 6 s on 4 vCPUs (Intel Xeon 6975P-C).", "r²SCAN single point with band energies, 2 runs (6 atoms, 5×5×5 k-mesh): 7 s (bands at 13 k-points) and 9 s (bands at 70 k-points) on 4 vCPUs (Intel Xeon).", "Together these used 2.4 vCPU-minutes."]}}